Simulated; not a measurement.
{"what": "The passage of one Ag atom through monolayer 1H-MoS₂ with one S vacancy in the upper face.", "series": ["Metals through monolayer 1H-MoS₂ with one S vacancy in the upper face (the metal changes)", "Ag through monolayer 1H-MoS₂ with one S vacancy in the upper face, under biaxial tension (the strain changes)", "Ag through openings in monolayer 1H-MoS₂ (the opening changes)", "Ag through sheets with one chalcogen vacancy in the upper face (the sheet changes)"], "method": "Plane-wave PAW DFT in our DFT code, with a smooth cutoff about 450 eV, Gaussian smearing of 0.01 eV, a dipole correction and a search for lower electronic states at each minimum and top. Structures, and every value that names no other method, are from r²SCAN+rVV10 on Γ alone, at its own lattice constant. The values of HSE06+rVV10, rev-vdW-DF2, RPBE are single points at those structures, and not their own minima or saddles. HSE06's rVV10 has our DFT code's own fitted damping. RPBE has no dispersion. Each value under energies includes the change that r²SCAN+rVV10 gave on a Γ-centred 3×3 k-mesh. The periodic cell is neutral, with one guest, and the sheet free-standing, with no substrate, metal film or field. Energies are static, with no zero-point or thermal terms, and with collinear spin and no spin–orbit coupling.", "search": "The learned potential PET-MAD-S 1.6 proposed the structures: it dropped the atom on up to ten spots of each face (or of one, where they're alike) and put it at 16 random places in the sheet, all within 2.4 Å of the defect's middle, and relaxed 14 ways through, of which 1 had its minima relaxed in DFT. The minima and tops given here were then relaxed in r²SCAN+rVV10, with every atom free and the cell fixed, the tops by a climbing elastic band. The atom was also dropped into the widest channel in r²SCAN+rVV10 itself. The path is the lowest over all those hops, which may be joined through copies by symmetry. Hops that looked far lower than the highest weren't climbed. No path was tried on which the atom stays behind in place of one of the sheet's, so a lower route may exist.", "lab_check": "The barriers are unchecked, as we found no measured one for a metal's passage through a known opening. Against related measurements, mostly on supported sheets or bulk crystals, r²SCAN+rVV10 missed two of our marks. Taking a top under the free atom's energy plus 0.3 eV as passable, it gave 4 of 5 reported outcomes (3 of them inferred with DFT's help), but not the only one that was blocked, Au at bilayer silica. For K on graphene it gave a binding 46% (0.46 eV) stronger, and a height just over 7% lower, than those on graphite, against marks of 25% and 7%. It met our marks on 6 bond lengths in graphene's holes (1.2% off on average; 4 are EXAFS fits of N-doped carbon powders) and on adatoms' sites and magnetism (5 of 6 right, but not Co's site).", "known_errors": "The search can miss a lower path or minimum. A second one, with other random starts and twice the effort, moved 5 of 58 random cases' barriers by over 0.1 eV: one down by 0.4 eV (53%), and four up by 8 to 14%. Another learned potential led DFT to a barrier over 0.1 eV lower in 2 of 27 (by 4 to 5%), and to such a deeper minimum in 1 of 28 (by 7% of its binding). Cells about twice as large moved 10 barriers by 0.05 eV on average (1.5% of their mean, but 45% of the smallest), and their binding energies by up to 7%, though the cases that depend most on the k-mesh weren't among them. In 4 cases VASP, on the same structures, differed by up to 0.02 eV in the barrier (at most 8%) and up to 0.13 eV in the binding energy (29% of that one).", "definitions": "A minimum counts if the guest has pulled none of the sheet's atoms from its place and lies within 3.2 Å of the defect's axis, or else only where no other was found. A landing is the lowest such one that an atom dropped from that side relaxed into, which can lie within the sheet, or at which the proposed paths stopped at over 2.1 Å from the middle on that side, if the way from there has the same top. A barrier is the path's top over that landing, so it leaves out the energy to get away again afterwards. The binding energy is the free atom's and the empty sheet's, less that of the deepest minimum that counts, which needn't lie on the path. A height is over the sheet's middle plane, as that lies about the atom. The solid metal is fcc Ag.", "empty_sheet": {"cell": "Mo27S53", "unstrained_lattice_constant_A": 3.172, "faces_are_alike": false, "widest_straight_channel_radius_to_the_nuclei_A": 1.76, "cell_moment_muB": {"r²SCAN+rVV10": 0.0, "HSE06+rVV10": 0.0, "rev-vdW-DF2": 0.0, "RPBE": 0.0}, "highest_filled_and_lowest_empty_level_from_the_upper_vacuum_eV": {"r²SCAN+rVV10": [-6.08, -4.83], "HSE06+rVV10": [-6.37, -4.65]}, "about": "This is the lowest form that was found from starts near the plain cut. One whose atoms have hopped to other sites could be lower.", "largest_move_as_the_opening_relaxed_A": 0.1}, "free_atom_moment_muB": {"r²SCAN+rVV10": 1.0, "HSE06+rVV10": 1.0, "rev-vdW-DF2": 1.0, "RPBE": 1.0}, "energies": {"barrier_from_above_eV": {"r²SCAN+rVV10": 6.21, "HSE06+rVV10": 6.0, "rev-vdW-DF2": 6.09, "RPBE": 6.4}, "barrier_from_below_eV": {"r²SCAN+rVV10": 4.8, "HSE06+rVV10": 4.63, "rev-vdW-DF2": 4.66, "RPBE": 5.2}, "binding_energy_eV": {"r²SCAN+rVV10": 2.66, "HSE06+rVV10": 2.7, "rev-vdW-DF2": 2.26, "RPBE": 1.47}, "top_over_the_free_atom_eV": {"r²SCAN+rVV10": 3.55, "HSE06+rVV10": 3.3, "rev-vdW-DF2": 3.83, "RPBE": 4.93}, "deepest_minimum_over_the_solid_metal_eV": {"r²SCAN+rVV10": 0.51}, "top_over_the_solid_metal_eV": {"r²SCAN+rVV10": 6.72}, "deepest_minimum_over_an_adatom_on_the_perfect_sheet_eV": {"r²SCAN+rVV10": -1.79, "HSE06+rVV10": -1.98, "rev-vdW-DF2": -1.55, "RPBE": -1.31}, "top_over_an_adatom_on_the_perfect_sheet_eV": {"r²SCAN+rVV10": 4.42, "HSE06+rVV10": 4.02, "rev-vdW-DF2": 4.54, "RPBE": 5.09}}, "agreement": {"barrier_from_above": "The 4 functionals span 0.40 eV (6% of r²SCAN+rVV10's value), and agree on the sign.", "binding_energy": "The 4 functionals span 1.23 eV (46% of r²SCAN+rVV10's value), and agree on the sign.", "top_over_the_free_atom": "The 4 functionals span 1.63 eV (46% of r²SCAN+rVV10's value), and agree on the sign."}, "rates": {"about": "log₁₀ of the passages a second of an atom at the upper landing, by Arrhenius's law with an assumed, and not calculated, attempt frequency of 10¹³ per second. It leaves out getting away on the far side, and the atom's leaving by easier ways.", "at_100_C": {"r²SCAN+rVV10": -70.9, "HSE06+rVV10": -68.0, "rev-vdW-DF2": -69.3, "RPBE": -73.4, "spread_in_decades": 5.4}, "at_400_C": {"r²SCAN+rVV10": -33.5, "HSE06+rVV10": -31.9, "rev-vdW-DF2": -32.6, "RPBE": -34.9, "spread_in_decades": 3.0}}, "landing_from_above": {"height_A": 2.11, "nearest_neighbours_A": {"Mo": [2.79, 2.82, 2.83]}, "guest_hirshfeld_moment_muB": 0.06, "guest_bader_charge_e": 0.14, "largest_move_of_a_sheet_atom_A": 0.1, "cell_moment_muB": {"r²SCAN+rVV10": 1.0, "HSE06+rVV10": 1.0, "rev-vdW-DF2": 1.0, "RPBE": 1.0}, "highest_filled_and_lowest_empty_level_from_the_upper_vacuum_eV": {"r²SCAN+rVV10": [-5.04, -4.67], "HSE06+rVV10": [-5.44, -4.53]}}, "landing_from_below": {"height_A": -3.42, "nearest_neighbours_A": {"S": [2.6, 2.62, 2.62]}, "guest_hirshfeld_moment_muB": 0.0, "guest_bader_charge_e": 0.56, "largest_move_of_a_sheet_atom_A": 0.08, "cell_moment_muB": {"r²SCAN+rVV10": 1.0, "HSE06+rVV10": 1.0, "rev-vdW-DF2": 1.0, "RPBE": 1.0}, "highest_filled_and_lowest_empty_level_from_the_upper_vacuum_eV": {"r²SCAN+rVV10": [-5.29, -4.77], "HSE06+rVV10": [-5.77, -4.58]}}, "top_of_the_path": {"height_A": -0.18, "nearest_neighbours_A": {"S": [2.37], "Mo": [2.45, 2.65, 2.67]}, "guest_hirshfeld_moment_muB": 0.05, "guest_bader_charge_e": 0.03, "sheet_bonds_opened": ["Mo–S from 2.37 to 4.55 Å"], "sheet_bonds_made": ["Mo–S from 4.06 to 2.50 Å", "Mo–S from 4.00 to 2.53 Å"], "largest_move_of_a_sheet_atom_A": 1.6, "cell_moment_muB": {"r²SCAN+rVV10": 1.0, "HSE06+rVV10": 1.0, "rev-vdW-DF2": 1.0, "RPBE": 1.0}, "highest_filled_and_lowest_empty_level_from_the_upper_vacuum_eV": {"r²SCAN+rVV10": [-5.55, -5.13], "HSE06+rVV10": [-5.83, -4.95]}, "energy_of_bending_the_sheet_alone_eV": 6.0}, "path": {"about": "From above to below, in r²SCAN+rVV10, without the finer mesh. Energies count from the landing from above, and the images' include the smearing's entropy.", "steps": [{"minimum_eV": 0.0, "height_A": 2.11, "nearest_neighbours_A": {"Mo": [2.79, 2.82, 2.83]}}, {"hop": "climbed", "top_eV": 6.17, "images_height_A": [2.11, 1.66, 1.24, -0.18, -1.28, -2.45, -2.97, -3.37, -3.42], "images_eV": [0.0, 2.37, 4.53, 6.17, 5.92, 5.7, 3.19, 1.44, 1.42], "images_cell_moment_muB": [1.0, 1.0, 1.0, 1.0, 1.0, 1.0, 1.0, 1.0, 1.0]}, {"minimum_eV": 1.42, "height_A": -3.42, "nearest_neighbours_A": {"S": [2.6, 2.62, 2.62]}}], "crosses_this_far_from_the_axis_A": 0.9}, "structures": {"about": "Cartesian positions in Å, from r²SCAN+rVV10, of the guest and of 24 of the sheet's atoms about its way.", "cell": [[14.276, 8.242, 0.0], [-14.276, 8.242, 0.0], [0.0, 0.0, 17.0]], "empty": ["Mo 3.14 -1.81 -0.03", "Mo 1.53 0.89 -0.08", "S 3.08 0.00 1.52", "S 3.16 0.02 -1.60", "Mo 4.74 0.92 0.00", "Mo -1.53 0.89 -0.08", "S 0.00 0.00 -1.65", "Mo -3.16 3.65 0.00", "S -1.54 2.67 1.52", "S -1.60 2.73 -1.60", "Mo 0.00 3.63 -0.03", "S 1.54 2.66 1.52", "S 1.60 2.73 -1.60", "Mo 3.16 3.65 0.00", "S 4.75 2.74 1.57", "Mo -3.14 -1.81 -0.03", "S -1.54 -2.66 1.52", "S -1.56 -2.75 -1.60", "Mo 1.58 -4.56 0.00", "Mo 0.00 -1.77 -0.08", "S 1.54 -2.66 1.52", "S 1.56 -2.75 -1.60", "S -3.08 0.00 1.52", "S -3.16 0.02 -1.60"], "landing_from_above": ["Ag 0.00 0.03 2.06", "Mo 3.16 -1.82 -0.02", "Mo 1.63 0.90 -0.09", "S 3.14 0.00 1.53", "S 3.21 0.00 -1.61", "Mo 4.76 0.91 -0.01", "Mo -1.62 0.88 -0.08", "S 0.00 0.01 -1.59", "Mo -3.17 3.65 0.00", "S -1.56 2.67 1.52", "S -1.59 2.75 -1.59", "Mo 0.00 3.64 -0.02", "S 1.57 2.68 1.52", "S 1.59 2.76 -1.60", "Mo 3.17 3.66 -0.01", "S 4.76 2.74 1.55", "Mo -3.16 -1.82 -0.02", "S -1.57 -2.68 1.54", "S -1.57 -2.75 -1.58", "Mo 1.58 -4.56 0.02", "Mo -0.01 -1.80 -0.04", "S 1.56 -2.68 1.54", "S 1.57 -2.75 -1.58", "S -3.14 -0.01 1.54", "S -3.20 0.00 -1.61"], "landing_from_below": ["Ag 0.00 1.85 -3.47", "Mo 3.16 -1.82 -0.03", "Mo 1.61 0.87 -0.10", "S 3.10 -0.02 1.53", "S 3.21 0.00 -1.61", "Mo 4.75 0.91 0.00", "Mo -1.61 0.86 -0.10", "S 0.00 0.02 -1.63", "Mo -3.18 3.66 -0.01", "S -1.56 2.66 1.50", "S -1.60 2.75 -1.59", "Mo 0.00 3.64 -0.02", "S 1.56 2.66 1.50", "S 1.60 2.75 -1.59", "Mo 3.18 3.66 -0.01", "S 4.75 2.74 1.56", "Mo -3.16 -1.82 -0.03", "S -1.54 -2.66 1.52", "S -1.57 -2.76 -1.59", "Mo 1.58 -4.56 0.01", "Mo 0.00 -1.78 -0.08", "S 1.54 -2.66 1.52", "S 1.57 -2.76 -1.59", "S -3.10 -0.02 1.53", "S -3.20 0.00 -1.61"], "top_of_the_path": ["Ag 0.78 0.54 -0.28", "Mo 3.18 -1.79 0.02", "Mo 2.94 1.62 0.17", "S 3.45 -0.10 1.72", "S 3.46 -0.01 -1.52", "Mo 5.17 0.65 0.12", "Mo -1.85 0.77 -0.38", "S -0.54 -0.27 -2.08", "Mo -3.15 3.60 -0.05", "S -1.56 2.48 1.38", "S -1.59 2.77 -1.68", "Mo -0.02 3.69 -0.01", "S 1.57 2.93 1.66", "S 1.67 2.89 -1.50", "Mo 3.11 4.07 0.11", "S 4.67 2.69 1.62", "Mo -3.30 -1.90 -0.15", "S -1.67 -2.68 1.41", "S -1.79 -2.93 -1.76", "Mo 1.55 -4.50 -0.03", "Mo -0.25 -1.92 -0.32", "S 1.38 -2.56 1.41", "S 1.60 -2.70 -1.65", "S -3.18 -0.09 1.39", "S -3.49 -0.09 -1.77"]}, "run_times": ["relaxation with r²SCAN+rVV10 in our DFT code (3 atoms): 6 s on 8 vCPUs (AMD EPYC).", "starting structures, relaxed by the learned potential PET-MAD-S 1.6 (80 atoms): 50 s on 4 vCPUs (AMD EPYC).", "r²SCAN+rVV10 relaxations in our DFT code, with searches for lower electronic states, 21 runs (80 to 81 atoms): 90 to 481 s each on 16 vCPUs (AMD EPYC, Intel Xeon).", "a search for resting places and paths, by the learned potential PET-MAD-S 1.6 (81 atoms): 1,872 s on 8 vCPUs (AMD EPYC).", "r²SCAN+rVV10 climbing elastic band in our DFT code, with a search for lower electronic states at its top (81 atoms): 1,996 s on 16 vCPUs (AMD EPYC).", "single points in our DFT code, with searches for lower electronic states, by r²SCAN+rVV10, rev-vdW-DF2, RPBE, 5 runs (1 to 81 atoms): 30 to 1,534 s each on 16 vCPUs (AMD EPYC, Intel Xeon).", "HSE06+rVV10 single point in our DFT code, started from r²SCAN+rVV10's, with searches for lower electronic states, 4 runs (80 to 81 atoms): 36 to 54 s each on one H200.", "single points in our DFT code, with searches for lower electronic states, by r²SCAN+rVV10 (80 atoms): 318 s on 16 vCPUs (AMD EPYC).", "HSE06+rVV10 single point in our DFT code, started from r²SCAN+rVV10's, with searches for lower electronic states (1 atoms): 14 s on one H100.", "r²SCAN+rVV10 relaxation of the solid metal in our DFT code (1 atoms): 7 s on 8 vCPUs (AMD EPYC)."]}